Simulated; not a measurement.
{"formula": "Mn6AlGe", "space_group": "Pm-3", "property": "electric field gradients and quadrupole couplings", "method": {"name": "r²SCAN", "program": "dft", "known_error": "In our tests on 74 crystals, none a known magnet or with a U, 83 quadrupole couplings lay typically 10% from the measured ones, but small ones can be far off, and in four salts with nearly degenerate d orbitals Fe's Mössbauer splittings were mostly 1.6 to 3 times too large."}, "notes": ["The gradients are for atoms at rest. Vzz is the tensor's principal value of largest size. A coupling is the size of eQVzz/h, for the isotope's tabulated quadrupole moment Q (Stone, IAEA, INDC(NDS)-0833, 2021).", "The gradients are those of the magnetic state, whose order, uneven filling of the orbitals or slight distortion can give a site a gradient or an asymmetry that the structure's symmetry forbids. Where it makes a site's atoms differ, the largest is given. An NQR line leaves out the hyperfine field of that order, which would split it.", "The remaining notes are on the crystal's structure and ground state.", "r²SCAN can give a metal moments that are too large, or that the real one lacks, and can choose the wrong order.", "r²SCAN's large moments on Mn made several metals' volumes over 5% too large in our tests."], "caution": "Some of these results are doubtful; see the notes after them.", "structure": {"cell": {"a": 4.842}, "sites": [["Mn", "6f", 0.2583, 0, 0.5], ["Al", "1a", 0, 0, 0], ["Ge", "1b", 0.5, 0.5, 0.5]], "relaxed_in": "r²SCAN", "starting_structure": "a guess, made by putting other elements into another crystal's structure, and relaxing or resizing it with learned potentials"}, "values": {"sites": {"Mn": {"Vzz_1e21_V_per_m2": -2.46, "asymmetry": 0.72, "Vzz_axis": "towards a neighbouring Mn", "isotope": "55Mn", "quadrupole_coupling_size_MHz": 19.6, "highest_NQR_line_MHz": 5.43}, "Al": {"Vzz_1e21_V_per_m2": -0.46, "asymmetry": 0.0, "isotope": "27Al", "quadrupole_coupling_size_MHz": 1.64, "highest_NQR_line_MHz": 0.492}, "Ge": {"Vzz_1e21_V_per_m2": -0.99, "asymmetry": 0.0, "isotope": "73Ge", "quadrupole_coupling_size_MHz": 4.7, "highest_NQR_line_MHz": 0.784}}}, "ground_state": {"method": "r²SCAN", "program": "dft", "energy_above_hull_meV_per_atom": 74, "magnetic_order": "antiferromagnetic"}, "notes_on_the_results": {"notes": ["By Löwdin's projections, Mn's d orbitals hold 5.70 electrons, and dxy + dx²−y² − (dxz + dyz)/2 − dz² is −0.10, with z along the axis of Vzz. These counts move charge from anions to cations, so they compare only between sites with like neighbours, and to about 0.03 electron. A positive imbalance makes Vzz more positive, but uneven p orbitals, which aren't counted, often outweigh it.", "At Al and Ge, a coarser mesh of k-points may change the gradient by up to a quarter, or by 0.04 × 10²¹ V/m² where it is small.", "The remaining notes are on the crystal's structure and ground state.", "Another structure of this formula, one built by analogy with a form of Ni₆AlGe, in space group P4/mmm, lies 41 meV per atom below the crystal.", "In its magnetic order, a distortion strains the crystal by up to 0.6% and shifts atoms by up to 0.02 Å, which is averaged out in the structure that is given."]}, "run_times": {"this_property": ["r²SCAN single point with electric field gradients, 2 runs (16 atoms, spin-polarised): 22 s (432 k-points) and 40 s (10×10×10 k-mesh) on 16 vCPUs (AMD EPYC).", "r²SCAN single point (16 atoms, 432 k-points, spin-polarised): 33 s on 16 vCPUs (AMD EPYC).", "Together these used 25 vCPU-minutes."]}}